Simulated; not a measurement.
{"formula": "Y12Cu5Sn", "space_group": "Immm", "property": "Bader charges", "method": {"name": "r²SCAN, with Bader's analysis of the density", "program": "our DFT code", "known_error": "In our tests on over 100 crystals, our DFT code's and VASP's mean charges of an element differed by 0.01 e in the median, and by about 0.3 e at most, in perchlorates, where our DFT code's match a calculation with all the electrons."}, "notes": ["Sites are numbered by element in the order of the structure's list, and are given only where an element's atoms differ by 0.05 e or more.", "A Bader charge is not an oxidation state: in a salt it's usually smaller, and in an alloy it also counts how the atoms share the space.", "Our own script averages the atoms' charges, and gives any maximum of the density on a bond between two like atoms of a non-metal or metalloid to those atoms.", "Electrons between the atoms, as in an electride, count as an atom's unless the density has a maximum there.", "The values leave out spin–orbit coupling."], "caution": "The crystal's structure or ground state is in some doubt; see the notes after the results.", "values": {"mean_charges_e": {"Y": 1.08, "Cu": -2.09, "Sn": -2.48}, "charges_of_unlike_sites_e": {"Y1": 0.78, "Y2": 1.2, "Y3": 1.25, "Cu1": -2.32, "Cu2": -2.03, "Cu3": -2.04}, "mean_basin_volumes_Å3": {"Y": 22.5, "Cu": 29.9, "Sn": 48.8}}, "structure": {"cell": {"a": 9.491, "b": 9.719, "c": 10.139}, "sites": [["Y", "8l", 0, 0.1928, 0.2211], ["Y", "8m", 0.3039, 0, 0.3211], ["Y", "8n", 0.2857, 0.1801, 0], ["Cu", "2a", 0, 0, 0], ["Cu", "4g", 0, 0.3623, 0], ["Cu", "4j", 0.5, 0, 0.1206], ["Sn", "2c", 0.5, 0.5, 0]], "relaxed_in": "r²SCAN", "starting_structure": "a calculated one from the Alexandria database"}, "ground_state": {"method": "r²SCAN", "program": "our DFT code", "energy_above_hull_meV_per_atom": 17, "magnetic_order": "ferromagnetic", "kind_of_order_is_decided_in_this_method": false}, "notes_on_the_results": {"notes": ["The remaining notes are on the crystal's structure and ground state.", "DFT often gives a metal weak moments that the real one lacks, so this one's may not be real."]}, "run_times": {"this_property": ["Our DFT code, r²SCAN single point with Bader charges (18 atoms, 192 k-points, spin-polarised): 2.2 min on 16 vCPUs (AMD EPYC)."]}}